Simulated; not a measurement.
{"material": "VCoSi on SiGe(001)", "family": "metallic compounds on silicon and germanium", "design": {"semiconductor": "SiGe", "face": "(001)", "contact": "VCoSi"}, "name": "VCoSi on SiGe(001)", "semiconductor": "SiGe", "semiconductor_face": "(001)", "contact": "VCoSi", "contact_structure": "relaxed from COD 8102916", "contact_space_group": "Pnma", "spin": "none, so any magnetic order is left out", "terminating_element": null, "segregated_element": null, "method": "Periodic cells of alternating semiconductor and contact, each with two interfaces and its own orientation of the contact, which takes the strain. The learned potential PET-MAD chose each cell's endings and arrangement. Our DFT code then relaxed all but the semiconductor's middle in r²SCAN (PAW, 480 eV). A barrier joins r²SCAN's Fermi level to the bulk's HSE06 band edges through the electrostatic potential in that middle, with spin–orbit coupling in the valence edge. It and the interface energy are means of the cell's two interfaces. The interface energy is against the bulk semiconductor and the strained contact, whose strain energy is the learned potential's, at the chemical potentials given, which are in the middle of any range that is left free, and against the pure element for any added atoms. That with no reservoir has each cell at the potentials that favour it least, of those that the two crystals allow. A relaxation has settled once its forces are under 0.12 eV/Å and the next step promises under 0.03 eV, or once they are under 0.35 eV/Å and two steps have gained under 0.03 eV.", "check_against_measurements": {"summary": "This method failed its comparison with measurements on such contacts. Against published barriers of 12 compound contacts on Si and Ge, half of them sputtered nitrides and most with one reading, it was 0.30 eV off (root mean square). The difference between two contacts was 0.36 eV off, which is worse than the 0.26 eV of predicting none, and had the right sign in only 7 of 18 pairs that differ by 0.2 eV or more. Three of the nitrides, including the worst miss, had an amorphous layer at the interface, which the calculation lacks, but it fails without them too. SiGe and interface energies are unchecked. So these values are this method's, and aren't known to be a real contact's.", "properties": {}}, "notes": ["with one cell, the barrier is that of the arrangement found, and another search could give a different one", "every interface is clean and at 0 K; the search lets the outer 3 to 4 Å of each crystal mix, which for a reactive metal can take up most or all of the contact, as that may be only 11 Å thick", "the search is short and can miss the lowest arrangement, and the barriers have no image lowering or band bending", "the k-mesh is shifted to leave out the zone's centre, so states at a band's very edge aren't sampled; a negative barrier means that the Fermi level lies in the band, and its size is rough", "VASP supplied the band edges' small steps from the k-mesh to the true extrema, and the spin–orbit shift", "SiGe is an ordered crystal, which stands for the alloy with equal parts"], "electron_barrier_eV": 0.71, "hole_barrier_eV": 0.33, "hse06_band_gap_eV": 1.03, "interface_energy_J_per_m2": 1.52, "interface_energy_with_no_reservoir_J_per_m2": 2.11, "values_are": "means over the cells", "cells_without_a_result": 0, "barrier_standard_error_eV": 0.14, "barrier_standard_error_is": "from the 0.14 eV by which such a contact's cells usually scatter", "chemical_potentials_against_the_elements_eV": {"Si": 0.01, "Ge": 0.01, "V": -0.83, "Co": -0.83}, "cells": [{"contact_face": "(011)", "contact_strains_percent": [2.8, -0.8], "area_angstrom2": 92.2, "formula": "Co40Ge55Si98V32", "electron_barrier_eV": 0.71, "hole_barrier_eV": 0.33, "interface_energy_J_per_m2": 1.52, "k_mesh": [4, 2, 1], "largest_force_eV_per_angstrom": 0.076, "relaxation_settled": true, "thickest_mixed_layer_angstrom": 0.1, "contact_atoms": 112, "contact_atoms_over_3.6_angstrom_from_the_semiconductors": 68, "structure_from_the_learned_potential": {"lattice_angstrom": [[7.841, 0.0, 0.0], [0.0, 11.762, 0.0], [-0.443, 0.225, 40.253]], "species": ["Si", "Si", "Si", "Si", "Co", "Co", "Co", "Co", "V", "V", "V", "V", "V", "V", "V", "V", "Co", "Co", "Co", "Co", "Si", "Si", "Si", "Si", "Si", "Si", "Si", "Si", "Co", "Co", "Co", "Co", "Si", "Si", "Si", "Si", "Ge", "Ge", "Ge", "Ge", "Ge", "Ge", "Ge", "Si", "Si", "Si", "Si", "Si", "Si", "Ge", "Ge", "Ge", "Ge", "Ge", "Ge", "Si", "Si", "Si", "Si", "Si", "Si", "Ge", "Ge", "Ge", "Ge", "Ge", "Ge", "Si", "Si", "Si", "Si", "Si", "Si", "Ge", "Ge", "Ge", "Ge", "Ge", "Ge", "Si", "Si", "Si", "Si", "Si", "Si", "Ge", "Ge", "Ge", "Ge", "Ge", "Ge", "Si", "Si", "Si", "Si", "Si", "Si", "Ge", "Ge", "Ge", "Ge", "Ge", "Ge", "Si", "Si", "Si", "Si", "Si", "Si", "Ge", "Ge", "Ge", "Ge", "Ge", "Ge", "Si", "Si", "Si", "Si", "Si", "Si", "Ge", "Ge", "Ge", "Ge", "Ge", "Ge", "Si", "Si", "Si", "Si", "Si", "Si", "Ge", "Ge", "Ge", "Ge", "Ge", "Ge", "Si", "Si", "Si", "Si", "Si", "Si", "Co", "Co", "Co", "Co", "Si", "Si", "Si", "Si", "Si", "Si", "Co", "Co", "Si", "Si", "Co", "Co", "V", "V", "V", "V", "V", "V", "V", "V", "Co", "Co", "Co", "Co", "Si", "Si", "Si", "Si", "Si", "Si", "Si", "Si", "Co", "Co", "Co", "Co", "V", "V", "V", "V", "V", "V", "V", "V", "Co", "Co", "Co", "Co", "Si", "Si", "Si", "Si", "Si", "Si", "Si", "Si", "Co", "Co", "Co", "Co", "V", "V", "V", "V", "V", "V", "V", "V", "Co", "Co", "Co", "Co", "Si", "Si", "Si", "Si"], "cartesian_positions_angstrom": [[2.928, 3.832, -15.865], [6.835, 9.466, -15.839], [2.922, 9.668, -15.844], [6.834, 3.58, -15.839], [2.54, 0.113, -15.731], [2.525, 6.007, -15.665], [6.46, 1.367, -15.661], [6.455, 7.263, -15.619], [1.073, 2.379, -15.032], [1.061, 8.222, -14.971], [4.964, 10.92, -14.94], [5.005, 5.039, -14.908], [4.098, 2.088, -14.651], [0.14, 11.25, -14.512], [0.134, 5.31, -14.482], [4.038, 7.905, -14.458], [2.625, 10.228, -13.709], [2.61, 4.243, -13.68], [6.58, 9.07, -13.664], [6.607, 3.083, -13.671], [2.327, 0.778, -13.622], [2.139, 6.398, -13.493], [5.95, 0.983, -13.455], [6.156, 6.909, -13.421], [0.801, 9.436, -12.817], [4.622, 9.637, -12.785], [4.63, 3.577, -12.774], [0.814, 3.333, -12.698], [0.239, 1.158, -12.598], [4.274, 5.869, -12.562], [0.379, 7.39, -12.302], [4.095, 11.77, -12.254], [6.634, 4.936, -12.272], [6.698, 10.936, -12.174], [3.002, 7.97, -11.993], [1.731, 11.391, -11.703], [2.845, 4.077, -11.25], [4.062, 1.788, -10.648], [7.758, 9.114, -10.473], [3.899, 9.989, -10.443], [0.182, 1.935, -10.459], [7.755, 6.075, -10.383], [3.89, 6.195, -10.276], [1.862, 9.816, -9.126], [5.962, 2.007, -9.163], [2.127, 1.953, -9.082], [5.858, 9.711, -9.049], [1.892, 5.886, -8.984], [5.86, 5.968, -8.924], [5.937, 0.013, -7.742], [1.957, 11.758, -7.674], [5.898, 3.912, -7.664], [1.918, 7.883, -7.63], [2.003, 3.893, -7.635], [5.829, 7.873, -7.514], [3.95, -0.012, -6.299], [3.948, 3.919, -6.242], [3.852, 7.848, -6.208], [0.009, 0.003, -6.266], [0.024, 3.912, -6.261], [-0.01, 7.858, -6.212], [3.921, 1.96, -4.852], [3.921, 5.881, -4.852], [3.921, 9.802, -4.852], [0.0, 1.96, -4.852], [0.0, 5.881, -4.852], [0.0, 9.802, -4.852], [5.881, 9.802, -3.465], [5.881, 1.96, -3.465], [5.881, 5.881, -3.465], [1.96, 9.802, -3.465], [1.96, 1.96, -3.465], [1.96, 5.881, -3.465], [5.881, 0.0, -2.079], [5.881, 3.921, -2.079], [5.881, 7.841, -2.079], [1.96, 0.0, -2.079], [1.96, 3.921, -2.079], [1.96, 7.841, -2.079], [0.0, 7.841, -0.693], [0.0, 0.0, -0.693], [0.0, 3.921, -0.693], [3.921, 7.841, -0.693], [3.921, 0.0, -0.693], [3.921, 3.921, -0.693], [0.0, 9.802, 0.693], [0.0, 1.96, 0.693], [0.0, 5.881, 0.693], [3.921, 9.802, 0.693], [3.921, 1.96, 0.693], [3.921, 5.881, 0.693], [1.96, 5.881, 2.079], [1.96, 9.802, 2.079], [1.96, 1.96, 2.079], [5.881, 5.881, 2.079], [5.881, 9.802, 2.079], [5.881, 1.96, 2.079], [1.96, 7.841, 3.465], [1.96, 0.0, 3.465], [1.96, 3.921, 3.465], [5.881, 7.841, 3.465], [5.881, 0.0, 3.465], [5.881, 3.921, 3.465], [3.921, 3.921, 4.852], [3.921, 7.841, 4.852], [3.921, 0.0, 4.852], [7.841, 3.921, 4.852], [7.841, 7.841, 4.852], [7.841, 0.0, 4.852], [3.913, 5.885, 6.223], [3.919, 9.811, 6.272], [3.932, 1.945, 6.24], [7.851, 5.894, 6.239], [7.84, 9.79, 6.27], [7.834, 1.954, 6.221], [1.948, 1.941, 7.593], [5.87, 5.894, 7.593], [5.897, 1.918, 7.635], [1.973, 5.916, 7.635], [5.879, 9.8, 7.685], [1.955, 9.794, 7.685], [5.884, 3.922, 8.937], [1.963, 3.91, 8.937], [1.894, 0.028, 9.045], [5.814, 7.804, 9.047], [5.931, 11.759, 9.11], [2.011, 7.834, 9.112], [3.922, 3.902, 10.304], [7.843, 3.924, 10.306], [7.798, 7.823, 10.37], [3.879, 0.003, 10.368], [0.032, 0.055, 10.621], [3.952, 7.771, 10.624], [7.826, 5.85, 11.691], [3.904, 1.975, 11.687], [3.913, 9.905, 11.847], [-0.006, 9.684, 11.847], [3.909, 5.654, 11.918], [7.826, 2.169, 11.92], [2.033, 2.543, 13.17], [5.951, 5.278, 13.173], [1.876, 8.802, 13.229], [5.798, 10.779, 13.23], [0.941, 5.687, 13.874], [4.858, 2.138, 13.871], [6.956, 3.209, 14.023], [3.037, 4.616, 14.023], [3.447, 10.236, 14.114], [7.367, 9.344, 14.115], [6.922, 0.919, 14.194], [3.003, 6.906, 14.199], [6.687, 7.3, 14.341], [2.765, 0.521, 14.342], [5.141, 4.07, 15.142], [1.219, 3.751, 15.14], [0.971, 1.569, 15.188], [4.894, 6.253, 15.188], [1.414, 9.917, 15.211], [5.335, 9.669, 15.213], [4.903, 0.291, 15.21], [0.985, 7.535, 15.213], [7.311, 5.288, 16.002], [3.388, 2.535, 16.001], [7.309, 11.136, 16.151], [3.388, 8.45, 16.154], [6.482, 2.311, 16.441], [2.561, 5.514, 16.442], [2.604, 11.434, 16.671], [6.525, 8.151, 16.67], [5.007, 10.425, 17.287], [1.085, 9.16, 17.289], [5.006, 4.532, 17.26], [1.084, 3.293, 17.26], [0.744, 6.937, 17.389], [4.664, 0.885, 17.386], [0.704, 1.105, 17.407], [4.624, 6.72, 17.405], [3.073, 9.665, 18.267], [3.075, 3.809, 18.188], [6.992, 9.919, 18.266], [6.997, 4.016, 18.189], [6.608, 6.217, 18.379], [6.607, 0.369, 18.39], [2.685, 7.454, 18.394], [2.686, 1.609, 18.377], [5.143, 8.459, 19.138], [5.138, 2.604, 19.111], [1.222, 11.124, 19.137], [1.218, 5.221, 19.122], [0.295, 8.15, 19.59], [0.303, 2.284, 19.606], [4.219, 5.545, 19.604], [4.22, 11.432, 19.593], [6.676, 10.418, 20.378], [6.692, 4.521, 20.34], [2.758, 9.164, 20.381], [2.766, 3.308, 20.341], [6.28, 6.728, 20.53], [6.28, 0.87, 20.533], [2.356, 6.96, 20.54], [2.365, 1.098, 20.523], [4.742, 9.68, 21.311], [4.756, 3.809, 21.289], [0.816, 9.886, 21.306], [0.828, 4.022, 21.302], [0.42, 6.232, 21.475], [0.429, 0.347, 21.462], [4.345, 7.468, 21.489], [4.346, 1.603, 21.453], [6.796, 8.475, 22.236], [6.807, 2.604, 22.235], [2.87, 11.096, 22.21], [2.888, 5.225, 22.218], [1.964, 8.155, 22.729], [1.976, 2.293, 22.712], [5.883, 5.536, 22.717], [5.897, 11.408, 22.708], [0.5, 10.402, 23.445], [0.498, 4.533, 23.44], [4.422, 9.172, 23.462], [4.432, 3.295, 23.432], [0.092, 6.733, 23.616], [0.11, 0.856, 23.587], [4.038, 6.962, 23.632], [4.054, 1.059, 23.565]]}, "structure_relaxed_in_r2scan": {"lattice_angstrom": [[7.841, 0.0, 0.0], [0.0, 11.762, 0.0], [-0.448, 0.216, 40.269]], "species": ["Si", "Si", "Si", "Si", "Co", "Co", "Co", "Co", "V", "V", "V", "V", "V", "V", "V", "V", "Co", "Co", "Co", "Co", "Si", "Si", "Si", "Si", "Si", "Si", "Si", "Si", "Co", "Co", "Co", "Co", "Si", "Si", "Si", "Si", "Ge", "Ge", "Ge", "Ge", "Ge", "Ge", "Ge", "Si", "Si", "Si", "Si", "Si", "Si", "Ge", "Ge", "Ge", "Ge", "Ge", "Ge", "Si", "Si", "Si", "Si", "Si", "Si", "Ge", "Ge", "Ge", "Ge", "Ge", "Ge", "Si", "Si", "Si", "Si", "Si", "Si", "Ge", "Ge", "Ge", "Ge", "Ge", "Ge", "Si", "Si", "Si", "Si", "Si", "Si", "Ge", "Ge", "Ge", "Ge", "Ge", "Ge", "Si", "Si", "Si", "Si", "Si", "Si", "Ge", "Ge", "Ge", "Ge", "Ge", "Ge", "Si", "Si", "Si", "Si", "Si", "Si", "Ge", "Ge", "Ge", "Ge", "Ge", "Ge", "Si", "Si", "Si", "Si", "Si", "Si", "Ge", "Ge", "Ge", "Ge", "Ge", "Ge", "Si", "Si", "Si", "Si", "Si", "Si", "Ge", "Ge", "Ge", "Ge", "Ge", "Ge", "Si", "Si", "Si", "Si", "Si", "Si", "Co", "Co", "Co", "Co", "Si", "Si", "Si", "Si", "Si", "Si", "Co", "Co", "Si", "Si", "Co", "Co", "V", "V", "V", "V", "V", "V", "V", "V", "Co", "Co", "Co", "Co", "Si", "Si", "Si", "Si", "Si", "Si", "Si", "Si", "Co", "Co", "Co", "Co", "V", "V", "V", "V", "V", "V", "V", "V", "Co", "Co", "Co", "Co", "Si", "Si", "Si", "Si", "Si", "Si", "Si", "Si", "Co", "Co", "Co", "Co", "V", "V", "V", "V", "V", "V", "V", "V", "Co", "Co", "Co", "Co", "Si", "Si", "Si", "Si"], "cartesian_positions_angstrom": [[2.902, 3.836, -15.863], [6.834, 9.469, -15.834], [2.924, 9.684, -15.838], [6.814, 3.593, -15.838], [2.542, 0.138, -15.708], [2.522, 6.007, -15.666], [6.451, 1.383, -15.683], [6.462, 7.266, -15.602], [1.042, 2.384, -15.014], [1.066, 8.248, -14.939], [4.983, 10.924, -14.923], [4.979, 5.062, -14.89], [4.076, 2.097, -14.68], [0.112, 11.279, -14.527], [0.125, 5.311, -14.491], [4.033, 7.9, -14.469], [2.604, 10.269, -13.71], [2.584, 4.24, -13.659], [6.555, 9.071, -13.645], [6.558, 3.081, -13.668], [2.299, 0.816, -13.602], [2.14, 6.408, -13.505], [5.914, 0.988, -13.488], [6.169, 6.918, -13.402], [0.779, 9.5, -12.808], [4.582, 9.627, -12.791], [4.606, 3.585, -12.774], [0.778, 3.324, -12.704], [0.209, 1.155, -12.642], [4.293, 5.867, -12.546], [0.438, 7.443, -12.267], [4.072, 11.763, -12.238], [6.599, 4.933, -12.302], [6.647, 10.962, -12.227], [3.003, 7.934, -11.988], [1.716, 11.446, -11.666], [2.826, 4.092, -11.24], [4.065, 1.775, -10.632], [7.812, 9.097, -10.446], [3.889, 9.967, -10.427], [0.234, 1.893, -10.473], [7.745, 6.058, -10.401], [3.874, 6.224, -10.255], [1.879, 9.771, -9.071], [5.988, 1.998, -9.169], [2.157, 1.934, -9.064], [5.876, 9.698, -9.061], [1.881, 5.893, -8.973], [5.862, 5.962, -8.929], [5.945, 0.005, -7.748], [1.962, 11.745, -7.659], [5.906, 3.907, -7.671], [1.919, 7.856, -7.591], [2.008, 3.891, -7.645], [5.826, 7.867, -7.52], [3.959, -0.021, -6.296], [3.951, 3.919, -6.247], [3.864, 7.842, -6.192], [0.009, -0.0, -6.259], [0.026, 3.91, -6.262], [-0.02, 7.859, -6.203], [3.921, 1.96, -4.852], [3.921, 5.881, -4.852], [3.921, 9.802, -4.852], [0.0, 1.96, -4.852], [0.0, 5.881, -4.852], [0.0, 9.802, -4.852], [5.881, 9.802, -3.465], [5.881, 1.96, -3.465], [5.881, 5.881, -3.465], [1.96, 9.802, -3.465], [1.96, 1.96, -3.465], [1.96, 5.881, -3.465], [5.881, 0.0, -2.079], [5.881, 3.921, -2.079], [5.881, 7.841, -2.079], [1.96, 0.0, -2.079], [1.96, 3.921, -2.079], [1.96, 7.841, -2.079], [0.0, 7.841, -0.693], [0.0, 0.0, -0.693], [0.0, 3.921, -0.693], [3.921, 7.841, -0.693], [3.921, 0.0, -0.693], [3.921, 3.921, -0.693], [0.0, 9.802, 0.693], [0.0, 1.96, 0.693], [0.0, 5.881, 0.693], [3.921, 9.802, 0.693], [3.921, 1.96, 0.693], [3.921, 5.881, 0.693], [1.96, 5.881, 2.079], [1.96, 9.802, 2.079], [1.96, 1.96, 2.079], [5.881, 5.881, 2.079], [5.881, 9.802, 2.079], [5.881, 1.96, 2.079], [1.96, 7.841, 3.465], [1.96, 0.0, 3.465], [1.96, 3.921, 3.465], [5.881, 7.841, 3.465], [5.881, 0.0, 3.465], [5.881, 3.921, 3.465], [3.921, 3.921, 4.852], [3.921, 7.841, 4.852], [3.921, 0.0, 4.852], [7.841, 3.921, 4.852], [7.841, 7.841, 4.852], [7.841, 0.0, 4.852], [3.908, 5.886, 6.217], [3.918, 9.815, 6.271], [3.923, 1.947, 6.241], [7.843, 5.893, 6.24], [7.838, 9.787, 6.27], [7.828, 1.954, 6.217], [1.937, 1.943, 7.591], [5.858, 5.893, 7.591], [5.89, 1.929, 7.627], [1.969, 5.908, 7.626], [5.877, 9.805, 7.684], [1.956, 9.794, 7.684], [5.86, 3.928, 8.936], [1.94, 3.908, 8.936], [1.888, 0.031, 9.038], [5.808, 7.805, 9.037], [5.927, 11.772, 9.101], [2.006, 7.826, 9.101], [3.895, 3.876, 10.302], [7.816, 3.959, 10.302], [7.795, 7.858, 10.359], [3.875, -0.025, 10.359], [0.024, 0.094, 10.614], [3.945, 7.739, 10.614], [7.839, 5.892, 11.7], [3.918, 1.942, 11.699], [3.868, 9.861, 11.832], [-0.053, 9.732, 11.833], [3.915, 5.619, 11.926], [7.834, 2.214, 11.924], [2.052, 2.572, 13.177], [5.975, 5.256, 13.176], [1.876, 8.785, 13.231], [5.796, 10.805, 13.231], [0.947, 5.665, 13.872], [4.867, 2.163, 13.872], [6.98, 3.24, 14.022], [3.06, 4.587, 14.023], [3.482, 10.246, 14.088], [7.403, 9.345, 14.089], [6.932, 0.94, 14.223], [3.012, 6.888, 14.224], [6.709, 7.296, 14.336], [2.788, 0.532, 14.337], [5.17, 4.062, 15.167], [1.25, 3.766, 15.167], [0.996, 1.593, 15.182], [4.917, 6.234, 15.181], [1.438, 9.918, 15.194], [5.357, 9.669, 15.193], [4.922, 0.305, 15.207], [1.002, 7.522, 15.207], [7.322, 5.299, 16.014], [3.402, 2.529, 16.015], [7.329, 11.133, 16.145], [3.409, 8.455, 16.146], [6.49, 2.301, 16.449], [2.57, 5.527, 16.45], [2.619, 11.436, 16.645], [6.539, 8.152, 16.644], [5.026, 10.422, 17.269], [1.106, 9.166, 17.27], [4.998, 4.549, 17.263], [1.076, 3.278, 17.262], [0.747, 6.95, 17.397], [4.668, 0.875, 17.397], [0.717, 1.092, 17.407], [4.637, 6.734, 17.406], [3.083, 9.681, 18.271], [3.062, 3.818, 18.194], [7.003, 9.906, 18.267], [6.986, 4.013, 18.192], [6.611, 6.219, 18.384], [6.613, 0.355, 18.394], [2.69, 7.47, 18.398], [2.692, 1.61, 18.38], [5.14, 8.472, 19.146], [5.119, 2.607, 19.117], [1.221, 11.113, 19.145], [1.197, 5.225, 19.126], [0.306, 8.149, 19.607], [0.311, 2.282, 19.603], [4.228, 5.552, 19.602], [4.23, 11.435, 19.612], [6.671, 10.428, 20.378], [6.684, 4.537, 20.342], [2.752, 9.153, 20.383], [2.758, 3.298, 20.343], [6.284, 6.742, 20.535], [6.284, 0.878, 20.534], [2.358, 6.952, 20.543], [2.364, 1.088, 20.526], [4.732, 9.687, 21.325], [4.743, 3.823, 21.299], [0.806, 9.882, 21.32], [0.814, 4.017, 21.31], [0.419, 6.224, 21.493], [0.428, 0.342, 21.477], [4.346, 7.474, 21.508], [4.344, 1.614, 21.464], [6.776, 8.481, 22.247], [6.786, 2.608, 22.238], [2.853, 11.093, 22.218], [2.867, 5.224, 22.23], [1.98, 8.155, 22.736], [1.977, 2.295, 22.709], [5.896, 5.539, 22.717], [5.912, 11.406, 22.713], [0.499, 10.408, 23.46], [0.478, 4.551, 23.452], [4.419, 9.162, 23.478], [4.415, 3.29, 23.441], [0.094, 6.755, 23.633], [0.114, 0.867, 23.596], [4.043, 6.949, 23.645], [4.046, 1.041, 23.567]]}}], "notes_on_the_results": {"notes": ["the search could add or remove atoms at the chemical potentials given, as if from a reservoir, and the interface energy includes what that gained; had the two crystals been their only source, with pure elements left over, the same cells would give 2.11 J/m², or less if those elements reacted in turn"]}, "run_times": ["structure search with the learned potential PET-MAD, 3 runs (133 to 225 atoms): 1,256 to 1,389 s each on 16 vCPUs (AMD EPYC).", "r²SCAN relaxation in our DFT code (225 atoms): 300 s on 16 vCPUs (AMD EPYC).", "r²SCAN single point in our DFT code (225 atoms): 491 s on 60 vCPUs (Intel Xeon)."]}